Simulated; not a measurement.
{"formula": "ZrS3", "space_group": "P2_1/m", "property": "relaxed structure and ground state", "method": {"name": "SCAN", "program": "VASP 6.6.1", "in_general": "The crystal is relaxed with density functional theory in VASP, a plane-wave PAW code, using SCAN, a meta-GGA functional, with spin. DFT starts from a learned potential's guess (PET-MAD or PET-OMat) where that lies near the starting structure, and from the starting structure too where the guess goes far. A few collinear magnetic orders are tried wherever a moment survives, and the relaxation keeps the starting symmetry unless such an order lowers it. All this is at 0 K, for perfectly ordered crystals, without zero-point energy, spin–orbit coupling, a Hubbard U or long-range dispersion forces. VASP gives the energies, forces and stresses, and our own optimiser moves the atoms and the cell, with the stress corrected for the finite cutoff."}, "values": {"volume_Å3_per_atom": 21.64, "density_g_per_cm3": 3.6, "formation_energy_eV_per_atom": -1.425, "band_gap_eV": 1.5, "least_direct_gap_eV": 1.53, "magnetic_order": "none"}, "structure": {"cell": {"a": 5.18, "b": 3.651, "c": 9.237, "beta": 97.69}, "sites": [["Zr", "2e", 0.2135, 0.25, 0.3486], ["S", "2e", 0.0274, 0.25, 0.8227], ["S", "2e", 0.6277, 0.25, 0.8229], ["S", "2e", 0.7374, 0.25, 0.4474]], "relaxed_in": "SCAN", "starting_structure": "a calculated one from the Materials Project", "before_relaxation": {"space_group": "P2_1/m", "cell": {"a": 5.178, "b": 3.652, "c": 9.198, "beta": 97.42}, "sites": [["Zr", "2e", 0.2152, 0.25, 0.3482], ["S", "2e", 0.0234, 0.25, 0.8238], ["S", "2e", 0.6257, 0.25, 0.8241], ["S", "2e", 0.7379, 0.25, 0.4472]]}}, "notes_on_the_results": {"notes": ["Relaxed ZrS₃: space group P2_1/m, 8 atoms in the primitive cell, 21.64 Å³ per atom, 3.60 g/cm³", "Neighbours: Zr has 8 S (2 at 2.61, 4 at 2.62 and 2 at 2.74 Å). S1 has 1 S at 2.07 Å and 2 Zr at 2.62 Å. S2 has 1 S at 2.07 Å and 2 Zr at 2.62 Å. S3 has 4 Zr (2 at 2.61 and 2 at 2.74 Å). The shortest Zr–Zr distance is 3.65 Å.", "The strongest bonds, judged by their lengths, form layers, and the shortest contact between those is S–S at 3.79 Å.", "Formation energy: −1.425 eV per atom, from ω-Zr (space group P6/mmm; SCAN puts this form 15 meV per atom lower than hcp Zr) and orthorhombic S₈ (space group Fddd).", "Magnetism: no moments survive from a start with parallel spins.", "Band gap (SCAN): 1.50 eV, indirect, from a point near k = (0.21, 0, −0.01) to the zone-boundary point k = (0, 0, 0.5). The least direct gap is 1.53 eV, at the zone-boundary point k = (0, 0, 0.5). Here k is in the reciprocal axes of the conventional cell."]}, "run_times": {"this_calculation": ["VASP, SCAN single point (8 atoms, 32 k-points, spin-polarised, light settings): 19 min on 4 vCPUs (AMD EPYC).", "The learned potential PET-OMat, finite-difference Hessian to precondition DFT's relaxation, 2 runs (8 atoms): 9 to 10 s each on 4 vCPUs (AMD EPYC).", "VASP, SCAN relaxation (8 atoms, 32 k-points, 14 steps): 10 min on 4 vCPUs (AMD EPYC).", "VASP, SCAN relaxation (8 atoms, 120 k-points, 8 steps): 8.8 min on 16 vCPUs (Intel Xeon).", "VASP, SCAN single point with band energies (8 atoms, 60 k-points, bands at 150 k-points): 7.1 min on 4 vCPUs (AMD EPYC).", "Together these used 4.7 vCPU-hours."]}}